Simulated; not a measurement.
{"formula": "PbTm2S4", "space_group": "Pnma", "property": "lattice thermal conductivity", "of": {"temperature_K": 300}, "method": {"name": "the phonons' Boltzmann equation with three-phonon, four-phonon and isotope scattering, and wave-like tunnelling between branches, on forces from r²SCAN", "program": "Our DFT code, phono3py 4.13 and FourPhonon 1.3, with our own scripts for the force constants", "known_error": "In our tests near 300 K, some in PBEsol, crystals that were too anharmonic for this method or had imaginary modes came out at 0.3 to 4 times the measured value."}, "notes": ["The crystal is taken as perfectly ordered, and any mixing of its elements on one kind of site, as in a solid solution, would usually lower the conductivity, and greatly if their masses differ widely.", "Wavevectors q are in the reciprocal axes of the conventional cell.", "The vibrations are calculated without spin–orbit coupling, which can shift them with such heavy atoms.", "Our tests of these vibrations against measurement had no crystal with a partly filled 4f shell in the core.", "The remaining notes are on the crystal's structure and ground state.", "Tm is calculated as trivalent, with its 4f electrons held in the core, so their moment and levels are left out. Its PAW file is pslibrary's, regenerated with an added f projector that was set by agreement with VASP.", "Tm's empty 4f level may really lie below the conduction band, and narrow the gap.", "The gap in r²SCAN is usually too narrow, unless a real 4f level lies inside it.", "With spin–orbit coupling a gap in r²SCAN is usually too narrow, so it needn't be nearer the real one than the gap without.", "The ground state's values with spin–orbit coupling are our DFT code's without it, plus the changes that VASP finds in r²SCAN, since our DFT code can't add it with our PAW files that hold 4f electrons in the core."], "caution": "Some of these results are doubtful; see the notes after them.", "structure": {"cell": {"a": 11.952, "b": 3.919, "c": 14.238}, "sites": [["Pb", "4c", 0.2268, 0.25, 0.1634], ["Tm", "4c", 0.0599, 0.25, 0.3903], ["Tm", "4c", 0.0838, 0.25, 0.8997], ["S", "4c", 0.0882, 0.25, 0.576], ["S", "4c", 0.2948, 0.25, 0.832], ["S", "4c", 0.3742, 0.25, 0.5274], ["S", "4c", 0.4806, 0.25, 0.2871]], "relaxed_in": "r²SCAN", "starting_structure": "a calculated one from the Materials Project"}, "values": {"conductivity_W_per_m_K": null}, "ground_state": {"method": "r²SCAN", "program": "our DFT code", "energy_above_hull_meV_per_atom": 0, "magnetic_order_without_4f_moments": "none"}, "notes_on_the_results": {"notes": ["The conductivity isn't settled, since at 300 K the calculated widths of its phonons are on average 14.5% of their frequencies, and we trust this perturbation theory only up to 8%. The fitted force constants give no imaginary phonon.", "The solution itself came to 0.47 W/(m K), as a mean over directions. That and the figures below may be far off, and count as no values. In our tests, crystals that were too anharmonic mostly came out at 0.4 to 0.9 times their measured conductivities, but CuI at 4 times. The force constants were fitted to the forces in 50 randomly displaced supercells, with Born charges found by perturbation theory in our DFT code with r²SCAN.", "By direction, the solution came to 0.35 W/(m K) along a, 0.74 along b and 0.31 along c.", "The heat capacity is 1.63 MJ/(m³ K). In displacements as large as classical thermal motion's, the cubic forces are 18% of the harmonic ones. The strongest bonds set that figure, which says little of a loosely held atom. Over all the modes, most of which carry little heat, the phonons' widths are on average 14.5% of their frequencies. Four-phonon collisions make 23% of the scattering of those that carry the heat.", "Half of the heat is carried by phonons below 77 cm⁻¹, and nine tenths below 236, in a spectrum that reaches 343. Half is carried by free paths of over 1.3 nm, in modes that hold 5.6% of the heat capacity. Half is carried by phonons that are faster than 1.3 km/s, and half by those that live longer than 1.1 ps. These medians follow whichever modes still carry the heat, so more scattering can raise them. Those figures are of the mean over directions. In the worst one, half of the heat is carried by modes that hold 2.2% of the heat capacity, and the carriers' velocities have a median component that way of 0.68 km/s, and their lifetimes a median of 0.82 ps. In the best, those are 4.0%, 1.2 km/s and 1.2 ps.", "By frequency, in steps of 50 cm⁻¹ from zero, the shares of the heat are 28, 43, 12, 3, 7 and 4%, with 3% above 300. By branch, counted from the lowest at each wavevector, the first 6 carry 4, 8, 3, 3, 3 and 1%, and the other 78 together 79%.", "These are the 8 modes with the largest shares of the heat on this mesh of 195 wavevectors, each with its number of equivalent wavevectors, its frequency, speed and lifetime, and their joint share: branch 2 at q = (1/5, 1/13, 0), ×4, 18 cm⁻¹, 2.0 km/s, 12 ps, 3.8%; branch 2 at q = (0, 1/13, 0), ×2, 16 cm⁻¹, 2.3 km/s, 8.7 ps, 2.2%; branch 1 at q = (1/5, 0, 0), ×2, 9 cm⁻¹, 1.5 km/s, 24 ps, 1.9%; branch 7 at q = (1/5, 0, 0), ×2, 21 cm⁻¹, 3.2 km/s, 2.6 ps, 1.1%; branch 2 at q = (1/5, 0, 0), ×2, 10 cm⁻¹, 1.7 km/s, 9.5 ps, 1.0%; branch 23 at q = (1/5, 3/13, 0), ×4, 85 cm⁻¹, 3.1 km/s, 1.7 ps, 1.0%; branch 23 at q = (1/5, 3/13, 1/3), ×8, 88 cm⁻¹, 2.5 km/s, 1.2 ps, 0.9%; branch 5 at q = (1/5, 0, 1/3), ×4, 21 cm⁻¹, 1.9 km/s, 2.5 ps, 0.8%. The modes nearest Γ also stand for the longer waves that the mesh misses, so their shares, and those of the lowest frequencies, depend on the mesh. The four-phonon rates are sampled at random, so the lifetime and share of a mode that is scattered mostly that way can be far off.", "It would be 23% higher without four-phonon scattering, the same with one isotope of each element, and the same by relaxation times. Tunnelling between modes gives 50% of it, or 0.23 W/(m K), which is left out of the shares of the heat above. Our own correction for the longest sound waves, which phono3py's mesh samples poorly, gives 2% of the conductivity. In grains of 100 nm, whose walls scatter every phonon, it is 0.46 W/(m K), or 98% as much. That includes 0.23 W/(m K) of tunnelling, which was calculated again with the walls' scattering added to the modes' widths. Of the heat in those grains, tunnelling aside, half is carried below 79 cm⁻¹ and nine tenths below 238, and the lowest three branches carry 13%. With tunnelling, the conductivity within such a grain is 0.35 W/(m K) along a, 0.73 along b and 0.31 along c. Tunnelling isn't calculated again for the mean values without four-phonon scattering and with one isotope of each element, but is held at 0.23 W/(m K).", "By the fitted force constants, the lowest optical mode at Γ is 17 cm⁻¹, moving the atoms mostly along b, with 100% of its kinetic energy on Pb; and the lowest mode of the waves that double the cell, at q = (0, 1/2, 0), is 11 cm⁻¹, moving the atoms mostly along a, with 97% of its kinetic energy on Pb. Under 40 cm⁻¹ the fit can be off by tens of cm⁻¹, and can hide a weak instability. A mode can be low because its atoms are heavy, so these shares needn't show which atom is held most loosely.", "At 300 K its phonons are strongly damped. Heat then also shifts their frequencies, which is left out, and can change the value by a third or more. The 4f levels of Tm, which scatter phonons and hold heat in a real crystal, are left out.", "In its harmonic spectrum, by frozen waves, a mode at Γ or on the zone's boundary is too soft, beside the calculation's noise, to be sure of its frequency or that it's real.", "The remaining notes are on the crystal's structure and ground state.", "The ground state's band edges weren't searched for again with spin–orbit coupling, so its gap with that may be too wide."]}, "run_times": {"this_property": ["Drawing of randomly displaced supercells: 2 s on 4 vCPUs (AMD EPYC).", "Our DFT code, r²SCAN single point, 54 runs: from 21 s (84 atoms, 5 k-points) to 2.0 min (140 atoms, 2×2×2 k-mesh) on 16 vCPUs (AMD EPYC), summing to 35 min.", "Our DFT code, r²SCAN DFPT permittivity and Born charges with their ground state (28 atoms, 24 k-points, 160-point k-mesh for the field's response in a reduced basis): 13 min on 16 vCPUs (AMD EPYC).", "phono3py and FourPhonon, phonon Boltzmann transport with three-phonon scattering and randomly sampled four-phonon processes, after a fit of force constants to given forces (28 atoms, 195 three-phonon q-points): 6.6 min on 16 vCPUs (Intel Xeon).", "Together these used 15 vCPU-hours."]}}